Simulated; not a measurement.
{"formula": "CoNi5", "space_group": "P4/mmm", "property": "optical response and colour of a metal", "method": {"name": "r²SCAN", "program": "dft", "known_error": "In our tests on 21 metals, its reflectance near 633 nm missed the measured one by 4 percentage points in the median, but by 19 to 28 in copper, TiN and AuAl₂, and in an earlier test by 38 in VN."}, "notes": ["The spectrum is that of independent particles, without local fields or spin–orbit coupling. The free electrons' damping isn't calculated, but taken as 0.1 eV. The transitions between bands are smeared by 0.1 eV, and their lifetimes, which would smooth peaks and dips, are left out.", "A reflectance is a flat surface's at normal incidence, and the colour is that of its mirror reflection in daylight. They and ε are means over polarisations. The film is free-standing and has that mean ε, and the sunlight is AM1.5G. The sphere is far smaller than the wavelength, and a value for a range is a mean over photon energy.", "These are the figures of the magnetic order that is given, and can change much with that order. The plasma energy and colour can be far off if the moments are false.", "The lowest plasmon is taken as the first energy at which ε₁ rises through zero with an ε₂ under 2, or under 5 if that zero is sharp. The strongest peak of energy loss can lie far higher. Over 8 eV ε₁ often grazes zero, so the plasmon can be many eV wide, and another zero could have counted. Its energy hasn't been tested against measurement.", "The remaining notes are on the crystal's structure and ground state.", "r²SCAN puts the magnetic metals Cr, Fe and Co too low in energy beside many of their compounds, so one that has been made can seem unstable, most of all where that element is among its competing phases.", "r²SCAN can give a metal moments that are too large, or that the real one lacks, and can choose the wrong order."], "values": {"unscreened_plasma_energy_of_free_electrons_eV": 7.01, "least_unscreened_plasma_energy_over_polarisations_eV": 6.53, "polarisation_of_plasmon_and_onset": "none, as they are those of the mean ε", "lowest_plasmon_eV": 11.79, "interband_onset_eV": null, "reflectance_percent": {"450 nm": 69, "550 nm": 67, "633 nm": 68, "650 nm": 68}, "permittivity_at_633_nm": {"ε1": -13, "ε2": 24}, "interband_ε2": {"0.5 eV": 64, "0.75 eV": 34, "1 eV": 26, "1.25 eV": 30, "1.5 eV": 27, "2 eV": 23, "3 eV": 11, "5 eV": 3.7}, "plasmonic_quality_−ε1/ε2_at_633_nm": 0.53, "colour_CIELAB": {"L*": 86, "a*": 0, "b*": -1, "C*": 1}, "sunlight_absorbed_by_an_opaque_piece_percent": 27, "daylight_through_a_10_nm_film_percent": 17, "width_of_hyperbolic_range_eV": 0.0, "absorption_of_a_small_sphere_in_water_um2_per_um3": {"400 to 700 nm": 13, "700 to 1350 nm": 3.6}, "mean_interband_ε2_from_800_to_2500_nm": 33}, "structure": {"cell": {"a": 2.45, "c": 10.532}, "sites": [["Co", "1a", 0, 0, 0], ["Ni", "1d", 0.5, 0.5, 0.5], ["Ni", "2g", 0, 0, 0.3349], ["Ni", "2h", 0.5, 0.5, 0.1672]], "relaxed_in": "r²SCAN", "starting_structure": "a calculated one from the Alexandria database"}, "ground_state": {"method": "r²SCAN", "program": "dft", "energy_above_hull_meV_per_atom": 7, "magnetic_order": "ferromagnetic"}, "notes_on_the_results": {"notes": ["The free electrons' plasma energy is 7.01 eV (7.2 across c and 6.5 along c). The mean ε₁ first rises through zero at 5.82 eV, but with an ε₂ of 4.5 that is too damped to count as a plasmon. With such a loss a zero counts only if its width is under a fifth of its energy, and this one's width is 2.02 eV. The lowest zero that is sharp, or has little loss, is the plasmon at 11.79 eV.", "Up to 8 eV, the mean ε₂ of the transitions between bands has a local peak of 7.1 at 6.4 eV. It is already over 1 at 0.3 eV, the lowest energy that is looked at, so no onset is given. A clear window, in which it stays under 1 just above the plasmon, is looked for only where the plasmon lies under 5 eV.", "Between 0.5 and 5 eV, a small sphere of it in water absorbs with its most prominent peak at 4.84 eV, where its cross-section for each volume is 124 μm² per μm³ and ε is −2.6 + 3.9i. The sphere's plasmon needs ε₁ near −3.5 and a small ε₂.", "From 6.14 eV to 6.26 eV, ε₁ is negative for one polarisation and positive for another. But to count as hyperbolic it has to be larger in size than ε₂ in both, and no such range is 0.05 eV wide. Within that stretch it comes nearest at 6.17 eV, where ε is −0.28 + 6.6i across c and 0.22 + 6.0i along c."]}, "run_times": {"this_property": ["r²SCAN single point with independent-particle optics (6 atoms, 1,568 k-points, 52 empty bands, spin-polarised): 11 min on 4 vCPUs (AMD EPYC)."]}}